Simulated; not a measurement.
{"formula": "CoRu7", "space_group": "P-6m2", "property": "magnetic moments under pressure", "method": {"name": "r²SCAN, from cells of slightly less and more volume with the shape and atoms relaxed, at 0 K", "program": "dft", "known_error": "In our tests of r²SCAN on three strongly magnetic metals, the net moment's fall with pressure was within 12% of the measured one in two of them, but three times too small in YFe₂, and in 29 crystals whose d ln m/d ln V was 1 or more, another meta-GGA found no magnetic order in half, and typically differed by a factor of two in the rest."}, "notes": ["The remaining notes are on the crystal's structure and ground state.", "r²SCAN puts the magnetic metals Cr, Fe and Co too low in energy beside many of their compounds, so one that has been made can seem unstable, most of all where that element is among its competing phases.", "r²SCAN can give a metal moments that are too large, or that the real one lacks, and can choose the wrong order."], "caution": "The crystal's structure or ground state is in some doubt; see the notes after the results.", "structure": {"cell": {"a": 5.368, "c": 4.224}, "sites": [["Co", "1a", 0, 0, 0], ["Ru", "1d", "1/3", "2/3", 0.5], ["Ru", "3j", 0.5001, 0.4999, 0], ["Ru", "3k", 0.838, 0.162, 0.5]], "relaxed_in": "r²SCAN", "starting_structure": "an ordered model of a disordered alloy, made by putting other elements into a structure from the Materials Project or the Crystallography Open Database and relaxing it with the learned potential PET-OMat"}, "values": {"log_moment_slope_with_log_volume": 4.4, "hydrostatic_bulk_modulus_GPa": 311}, "ground_state": {"method": "r²SCAN", "program": "dft", "energy_above_hull_meV_per_atom": 77, "magnetic_order": "antiferromagnetic"}, "notes_on_the_results": {"notes": ["With 2% less and more volume (steps of 0.02 in ln V), and the shape and atoms relaxed, in the same magnetic order, the pressure changes by +6.51 and −5.92 GPa, which is a bulk modulus of 311 GPa. Each 1% of volume changes a by 0.35% and c by 0.29%.", "The integral of the spin density's size, which is 0.25 μB per atom, changes by −9.45% when squeezed and by +8.16% when stretched, so d ln m/d ln V is 4.40.", "The remaining notes are on the crystal's structure and ground state.", "A non-collinear magnetic order, of which none was calculated, is likely to be lower."]}, "run_times": {"this_property": ["r²SCAN relaxation in a fixed cell, 6 runs (16 atoms, 432 k-points, spin-polarised): from 54 s (3 steps) to 78 s (4 steps) on 16 vCPUs (AMD EPYC), summing to 6.7 min."]}}